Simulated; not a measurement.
{"formula": "Zr2InN", "space_group": "P6_3/mmc", "property": "vacancy", "of": {"defect": "In vacancy", "charge": 0}, "method": {"name": "r²SCAN supercell, relaxed in a fixed cell", "program": "dft", "known_error": "In 25 pure metals the vacancy's energy was 0.3 eV from the measured one on average and up to 1.1 eV off; no alloy or metallic compound was checked, and of magnetic compounds only two oxides, whose O vacancies were 0.3 and 0.9 eV too high."}, "notes": ["It is in a supercell of 72 atoms that repeats every 9.9 Å.", "In the compound the chemical potential of In is at most its element's, and wherever it is lower, the vacancy costs less by as much."], "caution": "Some of these results are doubtful; see the notes after them.", "structure": {"cell": {"a": 3.29, "c": 14.915}, "sites": [["Zr", "4f", "1/3", "2/3", 0.5839], ["In", "2c", "1/3", "2/3", 0.25], ["N", "2a", 0, 0, 0]], "relaxed_in": "r²SCAN", "starting_structure": "a calculated one from the Materials Project"}, "values": {"formation_energy_with_its_atom_put_in_its_element_eV": 2.65, "the_same_with_no_atom_moved_eV": 2.76, "element_as": "tetragonal In (space group I4/mmm)", "change_of_net_moment_muB": null}, "ground_state": {"method": "r²SCAN", "program": "dft", "energy_above_hull_meV_per_atom": 0, "magnetic_order": "none"}, "notes_on_the_results": {"notes": ["Relaxing moves the nearest atoms: 6 Zr by under 0.01 Å on average; 6 In by 0.09 Å inwards on average.", "A learned potential (PET-OMat) gave DFT its first guess, and found no other low minimum by pushing the atoms around this vacancy.", "It came out with a moment of 1.4 μB, which isn't settled, since r²SCAN gives false moments to some non-magnetic metals."]}, "run_times": {"this_property": ["The learned potential PET-OMat, relaxations of a supercell with a vacancy (71 atoms, 1 defect position): 44 s on 16 vCPUs (AMD EPYC).", "r²SCAN relaxation in a fixed cell, 4 runs (18 k-points): from 2.7 min (71 atoms, 5 steps) to 15 min (71 atoms, spin-polarised, 2 steps) on 16 vCPUs, summing to 38 min.", "r²SCAN single point, 5 runs (71 atoms, spin-polarised): from 2.2 min (18 k-points) to 26 min (144 k-points) on 16 vCPUs, summing to 55 min.", "r²SCAN single point, 2 runs (8 atoms): 6 s (162 k-points) and 20 s (1,296 k-points) on 4 vCPUs (Intel Xeon).", "Together these used 25 vCPU-hours.", "Its runs, timed or not, include those on the perfect crystal, but not any shared ones behind its element's energy."]}}